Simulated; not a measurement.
{"material": "amorphous Hf₉₃Zr₇ oxide", "family": "amorphous high-κ oxides", "design": {"base": "Hf", "second": "Zr", "second_percent": 7, "third": null, "third_percent": 0, "fourth": null, "fourth_percent": 0, "nitrogen": 0}, "nominal_atomic_percent": {"Hf": 31.0, "O": 66.67, "Zr": 2.33}, "method": "One cell of this glass, which learned potentials quenched from the melt and DFT then relaxed. One cell's values scatter about the glass's. Springs kept the hot anions from pairing. So fast a quench leaves more disorder than a real glass has, and the composition may really crystallise or unmix. VASP then calculated the cells in r²SCAN+rVV10 at one k-point, without spin. A cell counts as relaxed if no force is over 0.15 eV/Å. A learned potential proposes how the ions follow a strain or a field, and directions in which it slides are pinned. That can leave one cell's modulus a fifth too high. The moduli are Voigt's averages, an upper bound. Neighbours are counted within 1.32 times the cation's usual distance to its three nearest anions, and their means are over the cations. The mean bond length averages each kind of bond's median. The formation energy is from the elements' crystals and molecules, whose runs had their own cutoff and k-meshes, with no correction. The electrons' responses are plain r²SCAN's. The spectrum is of independent electrons on a finer mesh, with the empty bands raised by HSE06's shift. Tauc's line is fitted where α is 30,000 to 200,000 per cm, and no gap is given where it ends well below the cells' lowest transitions. The index is at 633 nm, from ε∞ in a finite field, with that spectrum's dispersion.", "check_against_measurements": {"summary": "Against measurements on dense films and bulk glasses of oxides and oxynitrides, this method's mean error, and its root-mean-square error in a change, were: density 1% low and 5% (45 cases); Young's modulus 18% low and 21% (29 cases); index 1% high and 3% (34 cases); dielectric constant κ 3% low and 37% (76 cases); Tauc gap 13% low and 23% (31 cases, and 1 with no value). Over amorphous materials of all sorts, they were 1% high and 2% for 50 bond lengths, and 1% high and 13% for 53 coordination numbers. No formation energy or thermal conductivity was compared.", "properties": {"density": {"bar": "met", "least_change_taken_as_resolved": "12%"}, "Young's modulus": {"bar": "missed, with an error in a change of 21% (23% among films), against a bar of 11% and 64% for predicting no change", "least_change_taken_as_resolved": "26%"}, "refractive index": {"bar": "missed, with an error in a change of 4.1% among films, against a bar of 3.5% and 19% for predicting no change", "least_change_taken_as_resolved": "7%"}, "dielectric constant κ": {"bar": "missed, with an error in a change of 37% (45% among films), against a bar of 15% and 90% for predicting no change", "least_change_taken_as_resolved": "57%"}, "Tauc gap": {"bar": "missed, with an error in a change of 23%, against a bar of 9% and 39% for predicting no change", "least_change_taken_as_resolved": "26%"}, "mean bond length": {"bar": "missed, with an error in a change of 2.7% among films, against a bar of 2% and 22% for predicting no change", "least_change_taken_as_resolved": "4%"}, "mean coordination number": {"bar": "missed, with an error in a change of 13% (15% among films), against a bar of 10% and 69% for predicting no change", "least_change_taken_as_resolved": "17%"}}}, "atoms_in_the_cell": {"Hf": 31, "O": 68, "Zr": 3}, "density_g_per_cm3": 8.937, "youngs_modulus_gpa": 144.204, "mean_coordination": 6.265, "mean_bond_length_angstrom": 2.108, "formation_energy_ev_per_atom": -3.7, "static_dielectric_constant": 19.365, "refractive_index": 2.088, "tauc_gap_ev": 5.327, "bulk_modulus_gpa": 131.426, "shear_modulus_gpa": 54.742, "electronic_dielectric_constant": 4.229, "hse06_gap_between_levels_at_gamma_ev": 5.249, "failures": [], "structure_from_the_learned_potential": {"cubic_cell_side_angstrom": 10.884, "positions_angstrom": {"Hf": [[4.563, 10.705, 5.879], [8.699, 5.674, 7.159], [6.263, 2.929, 1.582], [6.496, 7.508, 9.553], [1.745, 1.953, 6.925], [9.269, 2.493, 6.567], [0.555, 1.18, 3.666], [3.607, 3.004, 4.05], [4.198, 7.375, 6.28], [7.657, 0.859, 4.264], [6.51, 9.311, 1.584], [7.026, 8.001, 4.619], [9.082, 1.093, 1.277], [9.195, 9.126, 10.387], [4.361, 9.982, 9.223], [2.531, 9.0, 3.424], [10.204, 6.767, 2.91], [2.173, 5.87, 3.239], [0.166, 0.722, 9.666], [0.062, 4.255, 8.687], [1.448, 5.742, 6.232], [5.091, 6.134, 2.042], [1.474, 9.004, 7.896], [3.412, 2.804, 9.846], [7.708, 10.507, 7.497], [9.908, 9.581, 5.043], [0.556, 3.468, 0.805], [1.279, 8.415, 0.466], [3.365, 6.592, 9.559], [6.748, 4.63, 4.869], [4.829, 3.998, 7.377]], "O": [[5.097, 10.632, 1.629], [2.284, 1.861, 2.851], [6.718, 4.74, 7.006], [9.363, 10.756, 8.966], [10.833, 2.21, 8.1], [7.703, 1.924, 2.577], [5.599, 2.965, 9.019], [1.632, 3.92, 9.947], [2.789, 8.773, 9.746], [6.371, 7.569, 2.654], [5.077, 3.514, 5.363], [7.779, 8.907, 8.845], [10.274, 4.809, 10.601], [3.903, 10.158, 4.11], [3.613, 7.33, 2.597], [0.275, 8.939, 9.549], [7.854, 1.661, 7.833], [7.995, 6.255, 9.056], [7.335, 1.705, 0.178], [8.838, 5.568, 2.211], [5.523, 8.826, 5.707], [3.388, 9.488, 7.136], [1.105, 7.714, 2.504], [2.062, 6.656, 0.117], [7.053, 9.908, 3.525], [9.811, 4.334, 6.155], [0.808, 4.986, 2.099], [0.353, 6.198, 4.534], [8.173, 9.001, 6.081], [10.545, 2.282, 2.225], [5.544, 6.431, 4.92], [5.626, 9.155, 10.481], [2.236, 7.088, 7.747], [0.257, 1.964, 5.44], [7.22, 4.32, 0.21], [3.496, 2.378, 7.837], [9.961, 2.217, 10.625], [0.159, 8.867, 6.473], [6.315, 4.579, 2.835], [3.885, 4.741, 9.127], [7.881, 2.85, 5.065], [9.559, 0.25, 3.41], [10.689, 6.046, 7.755], [4.902, 7.472, 8.306], [1.497, 3.991, 7.223], [8.151, 10.184, 0.895], [6.337, 0.618, 5.702], [5.71, 10.557, 7.892], [4.438, 2.791, 0.664], [2.597, 7.376, 4.991], [3.69, 5.465, 6.618], [3.877, 0.711, 10.162], [5.045, 6.509, 0.045], [4.96, 2.022, 2.944], [3.712, 4.685, 2.634], [3.092, 1.456, 5.457], [2.235, 4.443, 4.711], [8.049, 6.24, 5.295], [7.667, 7.704, 0.351], [10.178, 7.632, 0.707], [8.909, 3.929, 8.388], [0.949, 10.123, 4.176], [10.559, 10.579, 0.499], [9.024, 0.439, 5.89], [1.526, 0.246, 8.142], [9.169, 8.208, 3.776], [1.781, 1.768, 0.121], [2.364, 9.891, 1.577]], "Zr": [[8.634, 5.794, 0.286], [3.567, 0.89, 1.434], [7.464, 2.855, 9.451]]}}, "structure_relaxed_by_dft": {"cubic_cell_side_angstrom": 10.861, "positions_angstrom": {"Hf": [[4.546, 10.695, 5.873], [8.688, 5.674, 7.145], [6.253, 2.915, 1.567], [6.461, 7.481, 9.546], [1.742, 1.947, 6.909], [9.264, 2.486, 6.549], [0.564, 1.185, 3.658], [3.601, 3.006, 4.031], [4.186, 7.365, 6.272], [7.636, 0.869, 4.25], [6.507, 9.283, 1.584], [7.011, 7.981, 4.609], [9.07, 1.085, 1.278], [9.162, 9.104, 10.353], [4.342, 9.95, 9.199], [2.522, 8.978, 3.438], [10.182, 6.725, 2.901], [2.169, 5.869, 3.232], [0.179, 0.72, 9.652], [0.069, 4.245, 8.677], [1.442, 5.719, 6.22], [5.073, 6.117, 2.029], [1.462, 8.98, 7.882], [3.421, 2.786, 9.82], [7.686, 10.485, 7.483], [9.875, 9.56, 5.013], [0.557, 3.462, 0.808], [1.272, 8.41, 0.468], [3.334, 6.561, 9.535], [6.741, 4.615, 4.844], [4.835, 3.987, 7.358]], "O": [[5.126, 10.632, 1.619], [2.273, 1.888, 2.828], [6.717, 4.737, 6.994], [9.334, 10.73, 8.949], [10.82, 2.2, 8.092], [7.7, 1.939, 2.571], [5.59, 2.952, 9.009], [1.652, 3.933, 9.942], [2.766, 8.745, 9.733], [6.353, 7.538, 2.652], [5.069, 3.504, 5.351], [7.73, 8.895, 8.828], [10.248, 4.781, 10.587], [3.896, 10.156, 4.085], [3.606, 7.318, 2.586], [0.26, 8.921, 9.528], [7.843, 1.658, 7.813], [7.999, 6.264, 9.037], [7.321, 1.697, 0.178], [8.801, 5.534, 2.21], [5.499, 8.822, 5.679], [3.371, 9.465, 7.118], [1.097, 7.703, 2.499], [2.045, 6.636, 0.131], [7.053, 9.88, 3.522], [9.835, 4.331, 6.163], [0.782, 4.984, 2.111], [0.356, 6.187, 4.53], [8.154, 8.968, 6.079], [10.526, 2.275, 2.218], [5.543, 6.416, 4.923], [5.604, 9.131, 10.463], [2.232, 7.07, 7.723], [0.248, 1.96, 5.433], [7.194, 4.317, 0.206], [3.505, 2.358, 7.802], [9.932, 2.214, 10.599], [0.163, 8.855, 6.444], [6.291, 4.566, 2.828], [3.887, 4.719, 9.099], [7.876, 2.853, 5.053], [9.538, 0.255, 3.403], [10.682, 6.039, 7.754], [4.875, 7.48, 8.293], [1.506, 3.974, 7.218], [8.133, 10.165, 0.883], [6.321, 0.628, 5.695], [5.683, 10.542, 7.868], [4.418, 2.791, 0.671], [2.592, 7.376, 4.973], [3.688, 5.454, 6.606], [3.867, 0.701, 10.155], [5.012, 6.5, 0.038], [4.959, 2.011, 2.946], [3.696, 4.673, 2.621], [3.063, 1.452, 5.423], [2.24, 4.437, 4.707], [8.05, 6.208, 5.264], [7.636, 7.694, 0.357], [10.143, 7.598, 0.696], [8.897, 3.929, 8.362], [0.942, 10.106, 4.165], [10.546, 10.543, 0.506], [8.994, 0.431, 5.875], [1.532, 0.236, 8.125], [9.144, 8.178, 3.764], [1.75, 1.748, 0.086], [2.373, 9.867, 1.577]], "Zr": [[8.62, 5.791, 0.289], [3.562, 0.868, 1.438], [7.464, 2.85, 9.429]]}}, "run_times": ["melt and quench on the learned potential PET-MAD-S 1.6, 6 runs (99 to 102 atoms): 4,427 to 6,131 s each on 4 vCPUs (AMD EPYC).", "r²SCAN+rVV10 relaxation in VASP, 6 runs (99 to 102 atoms): 251 to 1,139 s each on 16 vCPUs (AMD EPYC, Intel Xeon).", "r²SCAN response to a field in VASP, 4 runs (99 to 102 atoms): 1,539 to 1,996 s each on 16 vCPUs (AMD EPYC, Intel Xeon).", "r²SCAN+rVV10 force constants in VASP, 4 runs (99 to 102 atoms): 534 to 603 s each on 16 vCPUs (AMD EPYC, Intel Xeon).", "r²SCAN+rVV10 elastic constants in VASP, 6 runs (99 to 102 atoms): 820 to 1,295 s each on 16 vCPUs (AMD EPYC, Intel Xeon).", "HSE06 levels in VASP, 4 runs (99 to 102 atoms): 173 to 233 s each on 16 vCPUs (AMD EPYC, Intel Xeon).", "r²SCAN optical spectrum in VASP, 4 runs (99 to 102 atoms): 512 to 530 s each on 16 vCPUs (AMD EPYC, Intel Xeon)."]}